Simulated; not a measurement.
{"material": "amorphous Ti₇₀Ni₃₀", "family": "amorphous metals", "design": {"base": "Ti", "second": "Ni", "second_percent": 30, "third": null, "third_percent": 0, "fourth": null, "fourth_percent": 0}, "nominal_atomic_percent": {"Ni": 30.0, "Ti": 70.0}, "method": "One cell of this glass, which learned potentials quenched from the melt and DFT then relaxed. One cell's values scatter about the glass's. So fast a quench leaves more disorder than a real glass has, and the composition may really crystallise or unmix. VASP then calculated the cells in r²SCAN at one k-point, without spin. A cell counts as relaxed if no force is over 0.15 eV/Å. For the moduli, our DFT code relaxed the atoms of this cell further, to a tolerance of 0.01 eV/Å, in r²SCAN at one k-point, at VASP's volume and with spin treated as in VASP. Atoms moved by up to 0.46 Å, so the moduli are of a slightly different structure from the other values'. Our DFT code then relaxed the atoms again under each of six strains, at ±1%. A cell gives no moduli if an atom then moves by over 0.15 Å. One k-point is coarse for a metal, so a finer mesh could move the moduli either way. The moduli are Voigt's averages, an upper bound. Neighbours are counted within the mean of their solid-angle shells, and their means are over the atoms. The mean bond length averages each kind of bond's median. The formation energy is from the elements' crystals and molecules, whose runs had their own cutoff and k-meshes, with no correction.", "check_against_measurements": {"summary": "Against measurements on amorphous metals, this method's mean error, and its root-mean-square error in a change, were: density 3% high and 9% (31 cases); Young's modulus 9% low and 17% (58 cases, and 2 with no value). Over amorphous materials of all sorts, they were 1% high and 2% for 50 bond lengths, and 1% high and 13% for 53 coordination numbers. No formation energy or thermal conductivity was compared. Magnetisations were compared almost only for alloys rich in Fe, Co and Ni. The spins start parallel, so a dilute alloy can keep a moment here and really be no ferromagnet, as Co₄₅Y₅₅ did, with 0.12 T. Moduli for which DFT relaxed the atoms under strain, as here, weren't compared with measurements. In those that were, a learned potential proposed how the atoms shift, which relaxes them less fully, and so gives stiffer values. So this record's method is probably further below measured moduli, on average, than that comparison shows.", "properties": {"density": {"bar": "missed, with an error in a change of 9%, against a bar of 5.5% and 80% for predicting no change", "least_change_taken_as_resolved": "10%"}, "Young's modulus": {"bar": "unchecked", "least_change_taken_as_resolved": "22%"}}}, "atoms_in_the_cell": {"Ni": 30, "Ti": 70}, "density_g_per_cm3": 5.653, "youngs_modulus_gpa": 93.653, "mean_coordination": 12.5, "mean_bond_length_angstrom": 2.78, "formation_energy_ev_per_atom": -0.16, "bulk_modulus_gpa": 135.842, "shear_modulus_gpa": 33.808, "failures": [], "structure_from_the_learned_potential": {"cubic_cell_side_angstrom": 11.491, "positions_angstrom": {"Ni": [[9.305, 8.483, 6.099], [6.805, 6.439, 5.812], [5.75, 3.193, 3.68], [6.656, 2.092, 11.269], [4.604, 6.558, 1.487], [6.846, 5.689, 9.461], [3.404, 0.121, 2.817], [8.916, 2.814, 6.278], [6.046, 9.095, 4.306], [1.268, 10.32, 11.235], [5.632, 10.532, 1.889], [3.127, 4.011, 10.101], [3.256, 4.904, 7.899], [4.398, 11.457, 9.175], [11.469, 0.924, 10.544], [10.285, 2.933, 3.85], [8.331, 2.62, 8.649], [3.031, 5.961, 5.484], [10.282, 2.919, 10.221], [5.028, 8.677, 0.162], [10.556, 0.98, 5.503], [2.976, 2.496, 1.725], [0.641, 3.773, 2.031], [3.842, 10.445, 4.994], [9.554, 9.308, 2.244], [2.294, 3.528, 5.885], [6.771, 6.796, 0.071], [8.284, 7.017, 7.783], [6.86, 10.487, 8.747], [1.778, 8.592, 9.59]], "Ti": [[9.03, 6.83, 10.039], [4.334, 6.401, 10.279], [7.676, 4.312, 4.555], [8.397, 1.464, 4.143], [9.251, 7.148, 1.282], [4.185, 8.175, 5.725], [2.557, 5.1, 0.817], [10.557, 1.447, 8.147], [5.361, 6.396, 3.823], [4.149, 1.963, 10.789], [2.552, 7.935, 0.381], [6.692, 8.345, 2.009], [8.023, 0.072, 1.701], [0.824, 5.152, 4.195], [1.269, 0.648, 1.561], [3.829, 1.62, 4.861], [0.961, 9.355, 2.18], [1.243, 3.229, 8.5], [0.087, 10.29, 9.03], [8.275, 9.356, 11.291], [10.235, 4.663, 8.494], [7.711, 2.914, 1.977], [7.22, 5.496, 2.016], [10.506, 10.819, 0.534], [10.934, 10.246, 6.285], [8.174, 7.123, 3.945], [10.753, 7.966, 4.024], [5.334, 6.616, 7.702], [11.215, 3.332, 6.121], [1.348, 8.159, 5.471], [1.27, 5.937, 9.832], [6.046, 11.008, 11.037], [4.8, 4.389, 5.972], [6.618, 8.24, 9.582], [9.066, 9.463, 8.623], [6.331, 1.373, 8.842], [9.808, 5.888, 5.911], [5.283, 4.249, 0.647], [3.845, 2.165, 7.68], [9.797, 4.975, 2.81], [5.237, 1.531, 1.854], [8.73, 0.722, 10.362], [8.268, 0.227, 6.825], [2.576, 7.343, 7.758], [11.142, 7.687, 7.945], [0.901, 5.545, 6.897], [6.028, 0.09, 4.114], [1.398, 1.086, 6.599], [0.394, 6.618, 1.783], [3.909, 9.147, 2.852], [8.094, 4.11, 10.897], [7.541, 4.621, 7.335], [6.318, 2.227, 6.197], [1.207, 2.869, 11.285], [1.181, 2.177, 3.844], [2.586, 6.999, 3.139], [10.686, 4.961, 0.063], [5.415, 3.915, 9.038], [10.646, 0.069, 3.225], [8.458, 10.056, 4.287], [1.578, 10.883, 4.381], [3.479, 10.744, 0.374], [10.279, 2.115, 1.302], [2.104, 0.542, 9.365], [5.242, 11.233, 6.822], [6.957, 8.845, 6.639], [4.18, 9.114, 9.143], [11.167, 8.174, 11.004], [3.504, 4.166, 3.375], [2.42, 10.086, 7.144]]}}, "structure_relaxed_by_dft": {"cubic_cell_side_angstrom": 11.451, "positions_angstrom": {"Ni": [[9.324, 8.583, 6.075], [6.798, 6.31, 5.653], [5.851, 3.0, 3.685], [6.782, 2.205, 11.149], [4.509, 6.535, 1.554], [7.017, 5.604, 9.416], [3.412, 0.103, 2.75], [8.662, 2.361, 6.679], [6.074, 9.139, 4.369], [1.278, 10.325, 11.157], [5.734, 10.457, 1.852], [3.155, 3.991, 10.035], [3.266, 4.873, 7.83], [4.432, 0.027, 9.135], [11.444, 0.969, 10.465], [10.436, 2.722, 3.527], [8.189, 2.978, 9.103], [3.01, 5.958, 5.48], [10.404, 3.064, 10.178], [5.0, 8.582, 0.172], [10.518, 1.039, 5.45], [2.995, 2.503, 1.681], [0.729, 3.815, 1.992], [3.784, 10.435, 4.923], [9.59, 9.011, 2.026], [2.25, 3.56, 5.838], [6.598, 6.51, 0.185], [8.288, 6.96, 7.699], [6.77, 10.343, 8.704], [1.802, 8.563, 9.569]], "Ti": [[9.159, 6.833, 9.896], [4.221, 6.369, 10.191], [7.925, 4.148, 4.739], [8.46, 1.433, 4.077], [8.888, 6.79, 1.135], [4.133, 8.318, 5.898], [2.489, 5.192, 0.864], [10.378, 1.427, 8.213], [5.037, 6.669, 3.994], [4.271, 1.966, 10.699], [2.491, 7.944, 0.374], [6.581, 8.187, 2.026], [8.032, 0.101, 1.622], [0.825, 5.124, 4.167], [1.273, 0.707, 1.561], [3.76, 1.568, 4.863], [1.041, 9.437, 2.148], [1.175, 3.225, 8.466], [0.061, 10.268, 9.04], [8.181, 9.32, 11.354], [10.154, 4.725, 8.405], [7.699, 2.906, 1.996], [6.806, 5.32, 2.577], [10.472, 10.76, 0.521], [10.922, 10.327, 6.299], [8.261, 7.076, 3.961], [10.77, 8.29, 4.031], [5.35, 6.513, 7.621], [10.765, 3.396, 5.962], [1.323, 8.139, 5.532], [1.234, 5.899, 9.768], [6.021, 11.025, 10.986], [4.829, 4.348, 5.834], [6.588, 8.052, 9.688], [8.994, 9.482, 8.632], [6.519, 1.329, 8.606], [9.889, 6.085, 5.861], [5.274, 4.283, 0.537], [3.846, 2.198, 7.641], [9.679, 4.823, 2.829], [5.183, 1.554, 1.835], [8.649, 0.631, 10.324], [8.155, 11.424, 6.548], [2.571, 7.249, 7.761], [11.157, 7.7, 7.918], [0.857, 5.466, 6.863], [6.033, 0.072, 4.039], [1.361, 1.223, 6.573], [0.187, 6.721, 1.878], [3.922, 9.126, 2.846], [8.179, 4.306, 11.145], [7.551, 4.514, 7.265], [6.223, 2.114, 6.029], [1.365, 2.87, 11.226], [1.297, 2.25, 3.884], [2.372, 7.116, 3.128], [10.788, 4.982, 0.123], [5.477, 3.905, 9.007], [10.645, 0.005, 3.209], [8.408, 9.957, 4.018], [1.564, 10.866, 4.418], [3.511, 10.712, 0.346], [10.194, 2.075, 1.093], [2.15, 0.595, 9.369], [5.133, 11.145, 6.784], [6.993, 8.716, 6.641], [4.174, 9.127, 9.066], [11.121, 8.153, 11.006], [3.728, 4.147, 3.237], [2.331, 10.146, 7.148]]}}, "run_times": ["tight r²SCAN relaxation in our DFT code, 6 runs (100 atoms): 45 to 131 s each on 16 vCPUs (AMD EPYC).", "r²SCAN relaxations in our DFT code at a strain of each sign, 27 runs (100 atoms): 71 to 310 s each on 16 vCPUs (AMD EPYC, Intel Xeon)."]}